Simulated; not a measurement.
{"formula": "SrAs", "space_group": "P-62m", "property": "point defect", "of": {"defect": "As vacancy", "site": ["As", "4h", "1/3", "2/3", 0.2076]}, "method": {"name": "HSE06 supercell at one k-point, with the atoms held where r²SCAN+rVV10 left them after a search in PBEsol, and corrected for its size", "program": "VASP 6.6.1, with our DFT code for the band gap and the permittivities, and pydefect 0.10.1 for the correction", "known_error": "This sort of defect wasn't checked systematically, but donors' levels deeper than 0.1 eV were 0.3 eV from measured ones on average, and anion vacancies' 0.5 eV."}, "caution": "Some of these results are doubtful; see the notes after them.", "structure": {"cell": {"a": 8.268, "c": 6.188}, "sites": [["Sr", "3f", 0.3116, 0, 0], ["Sr", "3g", 0.646, 0, 0.5], ["As", "2e", 0, 0, 0.298], ["As", "4h", "1/3", "2/3", 0.2076]], "relaxed_in": "r²SCAN+rVV10", "starting_structure": "a calculated one from the Materials Project"}, "values": {"host_band_gap_eV": 0.65, "stable_charges": [1, 0], "further_charges_may_be_stable": true, "transition_levels": [{"charges": "+1/0", "above_valence_band_eV": null, "below_conduction_band_eV": null}]}, "ground_state": {"method": "r²SCAN+rVV10", "program": "our DFT code", "energy_above_hull_meV_per_atom": 0, "magnetic_order": "none"}, "notes_on_the_results": {"notes": ["Charges from +3 to −1 were calculated, in a supercell of 48 atoms whose images lie 10.3 Å apart. There, at one mean-value k-point, away from Γ, VASP relaxed eight defect structures with PBEsol, and then, with r²SCAN+rVV10, the best at each charge that the defect held. A relaxation stops, often at its first step in the second functional, once it is predicted to gain under 4 meV more in the first or 8 meV in the second, and that gain is counted. One that runs out of steps may have up to 50 meV left. The size correction (after Kumagai and Oba) uses a static permittivity of 9.4 to 15.6 by axis. Of two sites it is on the one that is lowest at a charge of +1, by 0.06 eV in PBEsol. Its other charges were started only there, and on another site its levels may differ.", "VASP then ran HSE06 on two of the defect's structures and on the perfect cell, with the atoms held. Those are the states that were stable in r²SCAN or might become so, and the hybrid hasn't tested any other charge. The valence-band top is the perfect cell's highest level, moved by r²SCAN's step from its k-point to the true top, and the gap of 0.7 eV is HSE06's by our DFT code.", "As the Fermi level rises through the gap, the defect's charge goes from +1 to 0. (+1/0) isn't settled: at a charge of 0, not every starting structure settled in the search for a distortion that traps its electron. It isn't known whether the defect can turn negative.", "Counting from the valence-band top, the study from r²SCAN+rVV10's energies, in the same gap, has (+1/0) not settled.", "At a charge of +1, its nearest As (at first 2.57 Å away) moves by under 0.05 Å on average, and its 3 nearest Sr (at first 3.13 Å away) move about 0.05 Å outwards.", "In HSE06 some of the charge is in a band at a charge of 0, so that state is left out.", "These further numbers aren't settled. A state at a charge of 0 isn't counted, since some of the charge is in a band. If it is counted, then by HSE06's own states, at +1 and 0, (+1/0) lies 0.25 eV inside the conduction band. The energy of so spread an electron depends on the cell. At its one k-point, the perfect crystal's lowest empty level lies 0.51 eV above the conduction-band bottom, and the electron gains up to 0.09 eV by exchange with itself.", "The remaining notes are on the crystal's structure and ground state.", "In r²SCAN+rVV10, a gap as narrow as this crystal's is often half the real one, or less."]}, "run_times": {"this_property": ["Our DFT code, r²SCAN single point, 2 runs (12 atoms): 14 s (36 k-points) and 22 s (150 k-points) on 4 vCPUs (AMD EPYC).", "Our DFT code, r²SCAN single point with band energies (12 atoms, 80 k-points, bands at 64 k-points): 15 s on 16 vCPUs (AMD EPYC).", "Our DFT code, r²SCAN single point with band energies, 3 runs (12 atoms, 80 k-points): from 16 s (bands at 6 k-points) to 21 s (bands at 12 k-points) on 4 vCPUs (AMD EPYC), summing to 54 s.", "Our DFT code, HSE06 single point with band energies (12 atoms, 80 k-points, bands at 1 k-point): 72 s on 16 vCPUs (AMD EPYC).", "Our DFT code, r²SCAN DFPT Γ-point phonons, permittivity and Born charges with their ground state (12 atoms, 80 k-points, 252-point k-mesh for the density and further k-points of its own for the field's response): 2.8 min on 16 vCPUs (AMD EPYC).", "pydefect, finite-size charge corrections, 17 runs: 2 to 3 s each on 4 vCPUs, summing to 40 s.", "Its runs, timed or not, include those on the perfect crystal, and the semilocal search for the defect's structures."]}}